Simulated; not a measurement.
{"formula": "MgZrRuSn", "space_group": "F-43m", "property": "band gap", "method": {"name": "HSE06, without phonons or spin–orbit coupling, but for the values that name the coupling", "program": "dft", "known_error": "In our tests on 13 compounds of Ru, Rh or Os without moments, to which it gave under 2.3 eV, HSE06's gap was always wider than the measured one, by 0.35 eV on average."}, "notes": ["The change that spin–orbit coupling makes to the gap is from HSE06 made self-consistent with it."], "structure": {"cell": {"a": 6.58}, "sites": [["Mg", "4a", 0, 0, 0], ["Zr", "4c", 0.25, 0.25, 0.25], ["Ru", "4b", 0.5, 0.5, 0.5], ["Sn", "4d", 0.75, 0.75, 0.75]], "relaxed_in": "r²SCAN", "starting_structure": "a calculated one from the Open Quantum Materials Database"}, "values": {"band_gap_eV": 1.31, "gap_type": "direct", "valence_top_at": "L", "conduction_bottom_at": "L", "least_direct_gap_eV": 1.31, "band_gap_with_spin_orbit_eV": 1.3, "least_direct_gap_with_spin_orbit_eV": 1.3}, "ground_state": {"method": "r²SCAN", "program": "dft", "energy_above_hull_meV_per_atom": 111, "band_gap_eV": 1.06, "band_gap_with_spin_orbit_eV": 1.05, "magnetic_order": "none"}, "run_times": {"this_property": ["HSE06 single point with band energies (4 atoms, 6×6×6 k-mesh, bands at 3 k-points): 9 s on 16 vCPUs (AMD EPYC).", "HSE06 single point (4 atoms, 4×4×4 k-mesh): 4 s on 16 vCPUs (AMD EPYC).", "HSE06+SOC single point (4 atoms, 4×4×4 k-mesh): 15 s on 16 vCPUs (AMD EPYC).", "Together these used 7.5 vCPU-minutes."]}}